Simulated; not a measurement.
{"property": "XPS core-level shifts at a defect", "host": "Hf₀.₅Zr₀.₅O₂ in hafnia's polar orthorhombic form, with Hf and Zr in alternate (001) planes", "formula": "HfZrO4", "space_group": "Pc", "defect": "an interstitial N", "symbol": "N_i(+1)", "charge": 1, "series": ["Core-level shifts of N in Hf₀.₅Zr₀.₅O₂ in hafnia's polar orthorhombic form, with Hf and Zr in alternate (001) planes", "Core-level shifts of the host's atoms around an interstitial guest in Hf₀.₅Zr₀.₅O₂ in hafnia's polar orthorhombic form, with Hf and Zr in alternate (001) planes"], "method": "Every value is calculated by DFT, and not measured, in the plane-wave PAW program VASP 6.6.1. The cell has 144 sites, on a lattice from r²SCAN in our DFT code, with one mean-value k-point, a cutoff of 410 eV and the PAW files Hf_sv_GW, N, O and Zr_sv. The start is the lowest state of this charge in an earlier search of many sites, shapes and spins, in r²SCAN and HSE06. Its relaxation is in the meta-GGA r²SCAN, as a closed shell. That state's bonds, charges and core levels are used to choose at most three atoms, within 5.5 Å of the defect. On that structure, r²SCAN, the screened hybrid HSE06 and the GGA PBEsol give each one's binding energy as the difference of two total energies (ΔSCF), without and with a whole core hole. Its electron leaves the cell, the valence electrons relax, and the atoms and the other core electrons are held. The hole has no spin, and there is no spin–orbit coupling. Such an energy holds a constant of the PAW file, so only its shift is given, from a reference in the same supercell. Our own code aligns each cell with the perfect one by its far atoms' core levels, and takes out the potential of a charged defect's images, as Kumagai and Oba's point charges (Phys. Rev. B 89, 195205) in the crystal's calculated static permittivity. Bader charges are from critic2, with the smooth valence density summed in the whole density's basins, so they can differ from all-electron ones. The warm-ups start from neutral atoms' density, which in a charged cell draws a harmless warning from VASP's mixer (BRMIX).", "definitions": "A positive shift is to a higher binding energy. It's that between two peaks of one sample, with one Fermi level, in the limit of few defects. A defect that moves the Fermi level also moves all the peaks together, which isn't counted. A charged defect's own potential is counted, with no screening by free carriers or by a nearby defect of the other sign. The initial-state part is from the Kohn–Sham core level in the ground state, and the screening part is the rest, which is negative where the electrons screen the hole better than at the reference. The final state is the one that an SCF with a closed shell reached, and there are no satellites, widths or intensities. Few atoms lie beside a dilute defect, so a shift doesn't show that its peak could be seen. A small v is a vacancy.", "lab_check": "This method missed its lab check, whose mark was a mean miss of 25%. On 36 shifts of a host's atom with one or two known bonds changed, r²SCAN's mean miss was 0.63 eV, or 56% of the measured shifts' mean size (59% in HSE06 and 52% in PBEsol). Of the 34 that were measured at 0.3 eV or more, it gave 33 the right sign and 1 almost no shift, but it gave the smaller shift of Si–H in silicon the wrong sign. All are lines of O, C, Si, Ge or As, so no metal's line was checked, and none was measured at a lone defect in a bulk crystal. They are of the same bond at a surface, at an interface or in a film, where its strain, screening and charge differ. Our shift was too large in 13 of the 14 where our defect was charged (mostly O–H), and too small in 15 of the 22 where it was neutral. On 6 shifts between two forms of a guest, mostly in heavily doped or implanted samples, r²SCAN's mean miss was 2.55 eV (89%), with every sign right. Most of that miss is from two shifts in SiO₂ between forms of opposite charge, which it made about 2.5 times too large.", "known_error": "In our tests in r²SCAN, a cell about twice as large moved 35 shifts at 16 charged defects by a mean 0.02 eV (1.5% of their mean size) and at most 0.08, and 12 shifts at 6 neutral ones by a mean 0.04 eV (6%) and at most 0.15, at a deep defect in silicon. A cutoff of 600 eV with harder PAW files for the light elements moved 20 shifts by a mean 0.01 eV (0.7%). Like atoms' core levels in the perfect cells differ by up to 0.04 eV, and mostly by under 0.01, so a shift of under 0.1 eV means little. Searching 47 defects again, with three times the random moves, found a state that was over 0.1 eV lower at 5 of their 154 stable charges (3%), all in oxides.", "notes": ["In our tests on a few gas molecules, this PAW file for Hf, with its frozen core, made Hf 4f shifts from the HfO₂ molecule's line about 0.3 eV (19%) larger than all-electron ΔSCF's in PySCF."], "lines": [{"line": "N 1s", "atom": "N1", "which": "the defect's own N", "neighbours_in_r²SCAN": "2 O at 1.41 to 1.51 Å, 1 Zr at 2.10 Å and 1 Hf at 2.17 Å", "Bader_charge_in_r²SCAN_e": -0.2, "against": "the line of N_O(-1) in the same crystal", "shift_eV": {"r²SCAN": 5.65, "HSE06": 5.78, "PBEsol": 5.38}, "agreement_between_methods": "The three methods agree on the sign. They span 0.40 eV, or 7% of their mean size.", "parts_in_r²SCAN_eV": {"initial_state": 5.0, "screening": 0.65}, "alignment_and_images_included_in_r²SCAN_eV": 0.32, "reference_sites_in_r²SCAN": [{"neighbours": "2 Hf at 2.09 to 2.18 Å, 2 Zr at 2.10 to 2.17 Å and 4 O at 2.57 to 2.69 Å", "Bader_charge_e": -1.66}]}, {"line": "Hf 4f", "atom": "Hf5", "which": "the Hf whose bonds the defect changes most, or one of several such, which is on or near a site of its own, 2.2 Å from the nearest part of the defect", "neighbours_in_r²SCAN": "6 O at 2.06 to 2.24 Å and 1 N at 2.17 Å", "Bader_charge_in_r²SCAN_e": 2.62, "against": "the line of Hf in the perfect crystal", "shift_eV": {"r²SCAN": -0.12, "HSE06": -0.12, "PBEsol": -0.11}, "agreement_between_methods": "The three methods agree on the sign. They span 0.01 eV, or 9% of their mean size.", "parts_in_r²SCAN_eV": {"initial_state": -0.08, "screening": -0.04}, "alignment_and_images_included_in_r²SCAN_eV": 0.18, "reference_sites_in_r²SCAN": [{"neighbours": "7 O at 2.04 to 2.25 Å", "Bader_charge_e": 2.66}]}, {"line": "O 1s", "atom": "O2", "which": "the O whose bonds the defect changes most, or one of several such, which is on or near a site of its own, 1.4 Å from the nearest part of the defect", "neighbours_in_r²SCAN": "1 N at 1.41 Å, 2 Zr at 2.13 to 2.26 Å and 1 Hf at 2.62 Å", "Bader_charge_in_r²SCAN_e": -0.88, "against": "the line of O on the same kind of site in the perfect crystal", "shift_eV": {"r²SCAN": 2.34, "HSE06": 2.39, "PBEsol": 2.31}, "shift_from_the_mean_line_of_all_its_sites_eV": {"r²SCAN": 2.12, "HSE06": 2.15, "PBEsol": 2.09}, "agreement_between_methods": "The three methods agree on the sign. They span 0.08 eV, or 3% of their mean size.", "parts_in_r²SCAN_eV": {"initial_state": 2.18, "screening": 0.16}, "alignment_and_images_included_in_r²SCAN_eV": 0.19, "reference_sites_in_r²SCAN": [{"share": 0.25, "neighbours": "2 Hf at 2.12 to 2.24 Å and 2 Zr at 2.15 to 2.26 Å", "Bader_charge_e": -1.34, "shift_from_the_mean_eV": 0.21}, {"share": 0.25, "neighbours": "2 Hf at 2.13 to 2.25 Å and 2 Zr at 2.13 to 2.26 Å", "Bader_charge_e": -1.34, "shift_from_the_mean_eV": 0.23}, {"share": 0.25, "neighbours": "2 Hf at 2.04 to 2.13 Å and 1 Zr at 2.17 Å", "Bader_charge_e": -1.32, "shift_from_the_mean_eV": -0.22}, {"is_this_atom's": true, "share": 0.25, "neighbours": "2 Zr at 2.04 to 2.16 Å and 1 Hf at 2.13 Å", "Bader_charge_e": -1.32, "shift_from_the_mean_eV": -0.22}]}], "structure_in_r²SCAN": {"shape": "One N lies between the sites, with 2 O at 1.41 to 1.51 Å, 1 Zr at 2.10 Å and 1 Hf at 2.17 Å. Of the host's other atoms, these have drawn together: O–Hf from 3.44 to 2.62 Å. Of the host's other atoms, these have drawn apart: Hf–O from 2.13 to 3.00 Å.", "largest_force_eV_per_Å": 0.03, "triplet_above_the_closed_shell_at_this_structure_and_k_point_eV": 3.77, "nearest_and_most_shifted_atoms": {"columns": "atom, x, y and z (Å from the defect's middle), Bader charge (e), and initial-state shift (eV; Hf 4f, N 1s, O 1s and Zr 3d) from its own site in the perfect crystal, or for one of the defect's own atoms from its reference", "rows": ["N1 0.000 0.000 0.000 -0.20 +5.00", "O2 0.646 -0.421 1.179 -0.88 +2.18", "O3 -1.462 0.191 0.332 -0.95 +2.39", "Zr4 0.066 1.627 1.331 +2.57 -0.22", "Hf5 0.248 -1.408 -1.628 +2.62 -0.08", "O6 -0.673 0.294 -2.326 -1.30 +0.07", "O7 -1.057 -2.349 -0.210 -1.33 +0.17", "O8 1.620 2.403 -0.083 -1.33 +0.14", "O9 2.001 -0.292 -2.103 -1.33 +0.17", "O10 -1.067 2.736 -0.143 -1.35 +0.17", "O11 1.569 -2.503 -0.185 -1.35 +0.23", "Hf12 -2.277 1.431 -1.485 +2.66 +0.39", "Zr13 -2.661 -1.431 1.137 +2.66 +0.29", "Zr14 2.711 -1.339 1.190 +2.66 +0.16", "O15 -0.523 0.528 3.179 -1.31 -0.01", "O16 3.393 0.393 0.423 -1.33 +0.24", "O17 1.478 2.453 2.509 -1.33 +0.37", "O18 -1.263 -2.362 -2.735 -1.33 +0.32", "O19 -1.248 2.824 2.446 -1.33 +0.37", "O20 -4.276 -0.290 0.386 -1.32 +0.31", "O21 -3.851 -2.689 2.415 -1.34 +0.36"]}, "references": {"N_O(-1)": "One N lies on a 4-fold site of O, with 2 Hf at 2.09 to 2.18 Å, 2 Zr at 2.10 to 2.17 Å and 4 O at 2.57 to 2.69 Å. The site of O that holds N is of kind 1 of 4, which has 2 Hf at 2.12 to 2.24 Å and 2 Zr at 2.15 to 2.26 Å in the perfect crystal."}, "primitive_cell_Å": ["0.0000 5.0511 0.0000", "-0.0077 0.0000 5.0781", "5.2654 0.0000 -0.0080"], "supercell_matrix": [[-2, 1, -1], [1, -2, -1], [-1, -2, 1]], "nearest_image_Å": 12.5}, "run_times": ["r²SCAN relaxation in VASP, with core levels and a triplet's single point, 2 runs (144 to 145 atoms): 1,362 to 1,498 s each on 16 vCPUs (AMD EPYC).", "r²SCAN relaxation of the perfect cell in VASP, with core levels (144 atoms): 748 s on 16 vCPUs (AMD EPYC).", "r²SCAN single point in VASP, and its Bader charges in critic2, 3 runs (144 to 145 atoms): 243 to 357 s each on 16 vCPUs (AMD EPYC).", "r²SCAN single points without a core hole and with each, in VASP, from a semilocal warm-up, 4 runs (144 to 145 atoms): 438 to 1,071 s each on 16 vCPUs (AMD EPYC, Intel Xeon).", "HSE06 single point without a core hole, in VASP, from a semilocal warm-up, 3 runs (144 to 145 atoms): 1,145 to 1,847 s each on 16 vCPUs (AMD EPYC).", "HSE06 single point with a core hole, in VASP, from a semilocal warm-up, 9 runs (144 to 145 atoms): 953 to 1,476 s each on 16 vCPUs (AMD EPYC, Intel Xeon).", "PBEsol single points without a core hole and with each, in VASP, from a semilocal warm-up, 4 runs (144 to 145 atoms): 208 to 711 s each on 16 vCPUs (AMD EPYC).", "PBEsol single point without a core hole, in VASP, from a semilocal warm-up (144 atoms): 122 s on 16 vCPUs (AMD EPYC)."]}